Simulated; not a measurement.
{"material": "amorphous Lu₀.₆Si₀.₄O₁.₇ on 4H-SiC", "family": "amorphous insulators on GaN and silicon carbide", "design": {"channel": "4H-SiC", "host": "Lu", "guest": "Si", "share": 0.4, "nitrogen": 0}, "what": "one periodic stack of amorphous Lu₀.₆Si₀.₄O₁.₇ and 4H-SiC(0001), with two interfaces", "formula": "Lu22C120H24O75Si135", "method": "Quenched from the melt with the learned potential PET-MAD, and partly relaxed in r²SCAN with the channel's inner planes held. The barriers use this stack's line-up, HSE06 edges for the channel, and dielectric-dependent PBE0 edges for the vibrating glass. The channel is two mirrored halves, whose backs are capped with hydrogen and face each other across a gap.", "check_against_measurements": {"summary": "Barriers for holes were compared with 18 photoemission values from three groups, mostly of simple oxides on GaN. A change of insulator within one group's values was 0.63 eV off, against 1.03 eV for predicting no change, but among the metal oxides alone it was hardly better than predicting no change. Barriers for electrons failed the same check (1.6 eV off, no better than no change), and oxynitrides, the interface's own dipole and the other properties are unchecked.", "properties": {"barrier for holes": {"bar": "missed, with an error in a change of 0.63 eV, where 0.5 was allowed and predicting no change gives 1.03", "least_change_taken_as_resolved": "0.65 eV"}}, "failed": {"barrier for electrons": "an error in a change of 1.63 eV, against a bar of 0.50 and 1.60 for predicting no change"}}, "known_limit": "Against 12 measured cases on GaN and SiC, ten of this method's conduction edges were within about 0.8 eV, as often high as low. MgO's was about 3 eV too low, and that of an oxide of Al and Ti 1.5 eV too high. So a change in the barrier for electrons between insulators was no better than predicting none.", "caveats": ["By our own rule, a cell is partly crystallised if its cations' strongest Bragg peak is over half a perfect crystal's. Glassy ones have 0.15 to 0.4 of it, and some lie between.", "The hybrid's gaps of these glasses can miss those of real films by about 2 eV either way. Silica's is 9.9 eV against a measured 8.9 (Afanas'ev and Stesmans, 2000), and MgO's barriers on GaN are 2.3 eV for holes and 0.1 for electrons, against a measured 1.2 and 2.8 (Supardan and colleagues, 2019)."], "quench_ps": 13.8, "partly_crystallised": false, "strongest_bragg_peak_of_the_cations": 0.243, "barriers_ev": {"electrons": 1.346, "holes": 2.314}, "r2scan_gap_at_one_k_point_ev": 2.096, "largest_force_left_ev_angstrom": 0.38, "structure_from_learned_potential": {"lattice_angstrom": [[9.228, 5.328, 0.0], [-9.228, 5.328, 0.0], [0.0, 0.0, 45.002]], "sites_fractional": [["Si", 0.0026, 0.5011, 0.6077], ["Si", 0.1692, 0.8326, 0.6101], ["Si", 0.0017, 0.9982, 0.6089], ["Si", 0.1597, 0.3294, 0.6096], ["Si", 0.3335, 0.6682, 0.6003], ["Si", 0.3356, 0.1716, 0.6096], ["Si", 0.5034, 0.5065, 0.6094], ["Si", 0.6701, 0.8364, 0.6091], ["Si", 0.4987, 0.0046, 0.6108], ["Si", 0.6681, 0.3345, 0.6105], ["Si", 0.8357, 0.6661, 0.6105], ["Si", 0.8351, 0.17, 0.6081], ["C", 0.1679, 0.6694, 0.5934], ["C", 0.3329, 0.002, 0.5957], ["C", 0.1673, 0.168, 0.5954], ["C", 0.3307, 0.498, 0.5959], ["C", 0.5012, 0.837, 0.5956], ["C", 0.5026, 0.3379, 0.5956], ["C", 0.6702, 0.6699, 0.5953], ["C", 0.8357, 0.0025, 0.5951], ["C", 0.6665, 0.1672, 0.5957], ["C", 0.8337, 0.4999, 0.5955], ["C", 0.0019, 0.8315, 0.5956], ["C", 0.0001, 0.3337, 0.5938], ["Si", 0.1664, 0.6675, 0.5517], ["Si", 0.3331, 0.0007, 0.5536], ["Si", 0.1665, 0.1666, 0.5532], ["Si", 0.3324, 0.4984, 0.5525], ["Si", 0.5007, 0.835, 0.5525], ["Si", 0.501, 0.3342, 0.5535], ["Si", 0.6681, 0.6671, 0.5533], ["Si", 0.8342, 0.0005, 0.5531], ["Si", 0.6664, 0.1672, 0.5534], ["Si", 0.8325, 0.4996, 0.5534], ["Si", 0.0002, 0.8329, 0.5534], ["Si", 0.9996, 0.3327, 0.5525], ["C", 0.1667, 0.5, 0.5391], ["C", 0.3333, 0.8333, 0.5391], ["C", 0.1667, 1.0, 0.5391], ["C", 0.3333, 0.3333, 0.5391], ["C", 0.5, 0.6667, 0.5391], ["C", 0.5, 0.1667, 0.5391], ["C", 0.6667, 0.5, 0.5391], ["C", 0.8333, 0.8333, 0.5391], ["C", 0.6667, 1.0, 0.5391], ["C", 0.8333, 0.3333, 0.5391], ["C", 0.0, 0.6667, 0.5391], ["C", 0.0, 0.1667, 0.5391], ["Si", 0.1667, 0.5, 0.4971], ["Si", 0.3333, 0.8333, 0.4971], ["Si", 0.1667, 1.0, 0.4971], ["Si", 0.3333, 0.3333, 0.4971], ["Si", 0.5, 0.6667, 0.4971], ["Si", 0.5, 0.1667, 0.4971], ["Si", 0.6667, 0.5, 0.4971], ["Si", 0.8333, 0.8333, 0.4971], ["Si", 0.6667, 1.0, 0.4971], ["Si", 0.8333, 0.3333, 0.4971], ["Si", 0.0, 0.6667, 0.4971], ["Si", 0.0, 0.1667, 0.4971], ["C", 0.1667, 0.6667, 0.483], ["C", 0.3333, 0.0, 0.483], ["C", 0.1667, 0.1667, 0.483], ["C", 0.3333, 0.5, 0.483], ["C", 0.5, 0.8333, 0.483], ["C", 0.5, 0.3333, 0.483], ["C", 0.6667, 0.6667, 0.483], ["C", 0.8333, 0.0, 0.483], ["C", 0.6667, 0.1667, 0.483], ["C", 0.8333, 0.5, 0.483], ["C", 0.0, 0.8333, 0.483], ["C", 0.0, 0.3333, 0.483], ["Si", 0.1667, 0.6667, 0.4411], ["Si", 0.3333, 0.0, 0.4411], ["Si", 0.1667, 0.1667, 0.4411], ["Si", 0.3333, 0.5, 0.4411], ["Si", 0.5, 0.8333, 0.4411], ["Si", 0.5, 0.3333, 0.4411], ["Si", 0.6667, 0.6667, 0.4411], ["Si", 0.8333, 0.0, 0.4411], ["Si", 0.6667, 0.1667, 0.4411], ["Si", 0.8333, 0.5, 0.4411], ["Si", 0.0, 0.8333, 0.4411], ["Si", 0.0, 0.3333, 0.4411], ["C", 1.0, 0.5, 0.4272], ["C", 0.1667, 0.8333, 0.4272], ["C", 0.0, 0.0, 0.4272], ["C", 0.1667, 0.3333, 0.4272], ["C", 0.3333, 0.6667, 0.4272], ["C", 0.3333, 0.1667, 0.4272], ["C", 0.5, 0.5, 0.4272], ["C", 0.6667, 0.8333, 0.4272], ["C", 0.5, 1.0, 0.4272], ["C", 0.6667, 0.3333, 0.4272], ["C", 0.8333, 0.6667, 0.4272], ["C", 0.8333, 0.1667, 0.4272], ["Si", 1.0, 0.5, 0.3852], ["Si", 0.1667, 0.8333, 0.3852], ["Si", 0.0, 0.0, 0.3852], ["Si", 0.1667, 0.3333, 0.3852], ["Si", 0.3333, 0.6667, 0.3852], ["Si", 0.3333, 0.1667, 0.3852], ["Si", 0.5, 0.5, 0.3852], ["Si", 0.6667, 0.8333, 0.3852], ["Si", 0.5, 1.0, 0.3852], ["Si", 0.6667, 0.3333, 0.3852], ["Si", 0.8333, 0.6667, 0.3852], ["Si", 0.8333, 0.1667, 0.3852], ["C", 0.1667, 0.6667, 0.3711], ["C", 0.3333, 0.0, 0.3711], ["C", 0.1667, 0.1667, 0.3711], ["C", 0.3333, 0.5, 0.3711], ["C", 0.5, 0.8333, 0.3711], ["C", 0.5, 0.3333, 0.3711], ["C", 0.6667, 0.6667, 0.3711], ["C", 0.8333, 0.0, 0.3711], ["C", 0.6667, 0.1667, 0.3711], ["C", 0.8333, 0.5, 0.3711], ["C", 0.0, 0.8333, 0.3711], ["C", 0.0, 0.3333, 0.3711], ["H", 0.1667, 0.6667, 0.3474], ["H", 0.3333, 0.0, 0.3474], ["H", 0.1667, 0.1667, 0.3474], ["H", 0.3333, 0.5, 0.3474], ["H", 0.5, 0.8333, 0.3474], ["H", 0.5, 0.3333, 0.3474], ["H", 0.6667, 0.6667, 0.3474], ["H", 0.8333, 0.0, 0.3474], ["H", 0.6667, 0.1667, 0.3474], ["H", 0.8333, 0.5, 0.3474], ["H", 0.0, 0.8333, 0.3474], ["H", 0.0, 0.3333, 0.3474], ["Si", 0.0031, 0.5017, 0.9998], ["Si", 0.1683, 0.8346, 0.0001], ["Si", 0.994, 0.0003, 0.0], ["Si", 0.161, 0.3299, 0.0001], ["Si", 0.3287, 0.6648, 0.0003], ["Si", 0.3321, 0.1725, 0.9986], ["Si", 0.4989, 0.5049, 0.0002], ["Si", 0.6629, 0.8344, 0.9999], ["Si", 0.4997, 0.005, 0.0006], ["Si", 0.6637, 0.3358, 0.0007], ["Si", 0.8349, 0.6698, 0.9993], ["Si", 0.8297, 0.17, 0.9999], ["C", 0.1661, 0.6674, 0.0149], ["C", 0.3341, 0.0054, 0.013], ["C", 0.1639, 0.1655, 0.0138], ["C", 0.3292, 0.499, 0.014], ["C", 0.4964, 0.835, 0.0132], ["C", 0.4987, 0.3365, 0.0138], ["C", 0.6681, 0.6706, 0.0137], ["C", 0.8284, 0.0021, 0.0137], ["C", 0.6647, 0.1696, 0.0145], ["C", 0.8331, 0.5014, 0.0128], ["C", 0.9998, 0.8354, 0.0137], ["C", 0.9967, 0.3328, 0.014], ["Si", 0.1665, 0.6665, 0.0562], ["Si", 0.3335, 0.0012, 0.0556], ["Si", 0.1664, 0.1663, 0.0558], ["Si", 0.3323, 0.4996, 0.0559], ["Si", 0.4992, 0.8336, 0.0558], ["Si", 0.4996, 0.3337, 0.0559], ["Si", 0.6674, 0.6676, 0.0558], ["Si", 0.8325, 0.0005, 0.0559], ["Si", 0.6664, 0.1671, 0.0564], ["Si", 0.8334, 0.5005, 0.0556], ["Si", 0.9999, 0.8336, 0.0557], ["Si", 0.9994, 0.3331, 0.056], ["C", 0.1667, 0.5, 0.0698], ["C", 0.3333, 0.8333, 0.0698], ["C", 0.1667, 1.0, 0.0698], ["C", 0.3333, 0.3333, 0.0698], ["C", 0.5, 0.6667, 0.0698], ["C", 0.5, 0.1667, 0.0698], ["C", 0.6667, 0.5, 0.0698], ["C", 0.8333, 0.8333, 0.0698], ["C", 0.6667, 1.0, 0.0698], ["C", 0.8333, 0.3333, 0.0698], ["C", 0.0, 0.6667, 0.0698], ["C", 0.0, 0.1667, 0.0698], ["Si", 0.1667, 0.5, 0.1119], ["Si", 0.3333, 0.8333, 0.1119], ["Si", 0.1667, 1.0, 0.1119], ["Si", 0.3333, 0.3333, 0.1119], ["Si", 0.5, 0.6667, 0.1119], ["Si", 0.5, 0.1667, 0.1119], ["Si", 0.6667, 0.5, 0.1119], ["Si", 0.8333, 0.8333, 0.1119], ["Si", 0.6667, 1.0, 0.1119], ["Si", 0.8333, 0.3333, 0.1119], ["Si", 0.0, 0.6667, 0.1119], ["Si", 0.0, 0.1667, 0.1119], ["C", 0.1667, 0.6667, 0.1259], ["C", 0.3333, 0.0, 0.1259], ["C", 0.1667, 0.1667, 0.1259], ["C", 0.3333, 0.5, 0.1259], ["C", 0.5, 0.8333, 0.1259], ["C", 0.5, 0.3333, 0.1259], ["C", 0.6667, 0.6667, 0.1259], ["C", 0.8333, 0.0, 0.1259], ["C", 0.6667, 0.1667, 0.1259], ["C", 0.8333, 0.5, 0.1259], ["C", 0.0, 0.8333, 0.1259], ["C", 0.0, 0.3333, 0.1259], ["Si", 0.1667, 0.6667, 0.1679], ["Si", 0.3333, 0.0, 0.1679], ["Si", 0.1667, 0.1667, 0.1679], ["Si", 0.3333, 0.5, 0.1679], ["Si", 0.5, 0.8333, 0.1679], ["Si", 0.5, 0.3333, 0.1679], ["Si", 0.6667, 0.6667, 0.1679], ["Si", 0.8333, 0.0, 0.1679], ["Si", 0.6667, 0.1667, 0.1679], ["Si", 0.8333, 0.5, 0.1679], ["Si", 0.0, 0.8333, 0.1679], ["Si", 0.0, 0.3333, 0.1679], ["C", 1.0, 0.5, 0.1817], ["C", 0.1667, 0.8333, 0.1817], ["C", 0.0, 0.0, 0.1817], ["C", 0.1667, 0.3333, 0.1817], ["C", 0.3333, 0.6667, 0.1817], ["C", 0.3333, 0.1667, 0.1817], ["C", 0.5, 0.5, 0.1817], ["C", 0.6667, 0.8333, 0.1817], ["C", 0.5, 1.0, 0.1817], ["C", 0.6667, 0.3333, 0.1817], ["C", 0.8333, 0.6667, 0.1817], ["C", 0.8333, 0.1667, 0.1817], ["Si", 1.0, 0.5, 0.2238], ["Si", 0.1667, 0.8333, 0.2238], ["Si", 0.0, 0.0, 0.2238], ["Si", 0.1667, 0.3333, 0.2238], ["Si", 0.3333, 0.6667, 0.2238], ["Si", 0.3333, 0.1667, 0.2238], ["Si", 0.5, 0.5, 0.2238], ["Si", 0.6667, 0.8333, 0.2238], ["Si", 0.5, 1.0, 0.2238], ["Si", 0.6667, 0.3333, 0.2238], ["Si", 0.8333, 0.6667, 0.2238], ["Si", 0.8333, 0.1667, 0.2238], ["C", 0.1667, 0.6667, 0.2378], ["C", 0.3333, 0.0, 0.2378], ["C", 0.1667, 0.1667, 0.2378], ["C", 0.3333, 0.5, 0.2378], ["C", 0.5, 0.8333, 0.2378], ["C", 0.5, 0.3333, 0.2378], ["C", 0.6667, 0.6667, 0.2378], ["C", 0.8333, 0.0, 0.2378], ["C", 0.6667, 0.1667, 0.2378], ["C", 0.8333, 0.5, 0.2378], ["C", 0.0, 0.8333, 0.2378], ["C", 0.0, 0.3333, 0.2378], ["H", 0.1667, 0.6667, 0.2616], ["H", 0.3333, 0.0, 0.2616], ["H", 0.1667, 0.1667, 0.2616], ["H", 0.3333, 0.5, 0.2616], ["H", 0.5, 0.8333, 0.2616], ["H", 0.5, 0.3333, 0.2616], ["H", 0.6667, 0.6667, 0.2616], ["H", 0.8333, 0.0, 0.2616], ["H", 0.6667, 0.1667, 0.2616], ["H", 0.8333, 0.5, 0.2616], ["H", 0.0, 0.8333, 0.2616], ["H", 0.0, 0.3333, 0.2616], ["O", 0.7008, 0.2678, 0.8482], ["O", 0.3422, 0.636, 0.8355], ["Lu", 0.5013, 0.1512, 0.8749], ["Si", 0.7732, 0.565, 0.7807], ["Lu", 0.9252, 0.4313, 0.7337], ["O", 0.4461, 0.2318, 0.8326], ["O", 0.4481, 0.7203, 0.7347], ["Si", 0.453, 0.8722, 0.7232], ["Si", 0.3182, 0.5722, 0.7191], ["O", 0.67, 0.9143, 0.9041], ["O", 0.8402, 0.6613, 0.6467], ["O", 0.3337, 0.1893, 0.9621], ["Lu", 0.1521, 0.1483, 0.9346], ["Lu", 0.8906, 0.3228, 0.8774], ["O", 0.94, 0.6183, 0.6991], ["Si", 0.6639, 0.5671, 0.8787], ["O", 0.126, 0.2336, 0.7496], ["Lu", 0.187, 0.6431, 0.8686], ["O", 0.5756, 0.8292, 0.8085], ["Lu", 0.0283, 0.6735, 0.9365], ["O", 0.5031, 0.5157, 0.9648], ["O", 0.6952, 0.4548, 0.8099], ["O", 0.9345, 0.1608, 0.8974], ["O", 0.6635, 0.5693, 0.6935], ["O", 0.0454, 0.8977, 0.9206], ["Si", 0.9969, 0.2014, 0.7735], ["O", 0.6666, 0.8443, 0.6443], ["O", 0.2044, 0.9292, 0.7988], ["O", 0.3729, 0.679, 0.8994], ["O", 0.5846, 0.3938, 0.8846], ["O", 0.3034, 0.0946, 0.9008], ["Lu", 0.2057, 0.4865, 0.9317], ["O", 0.9527, 0.6677, 0.7803], ["O", 0.8478, 0.6754, 0.9624], ["O", 0.7434, 0.2366, 0.7226], ["O", 0.0569, 0.4217, 0.8487], ["Lu", 0.4815, 0.8268, 0.9347], ["O", 0.8716, 0.8921, 0.8823], ["O", 0.4908, 0.1825, 0.6993], ["Lu", 0.5666, 0.2154, 0.7467], ["O", 0.1354, 0.0106, 0.6961], ["O", 0.4746, 0.9752, 0.7514], ["O", 0.2155, 0.8043, 0.9045], ["O", 0.3429, 0.1829, 0.6457], ["O", 0.1061, 0.8981, 0.8642], ["O", 0.9578, 0.118, 0.6877], ["Lu", 0.4333, 0.9173, 0.7994], ["O", 0.1356, 0.3147, 0.646], ["Si", 0.9933, 0.9889, 0.6809], ["Si", 0.2958, 0.3441, 0.7563], ["O", 0.6947, 0.6607, 0.7808], ["O", 0.6537, 0.8332, 0.9631], ["Si", 0.1757, 0.9283, 0.8977], ["O", 0.3306, 0.6619, 0.9634], ["O", 0.3149, 0.4457, 0.7858], ["O", 0.8549, 0.8284, 0.6904], ["O", 0.29, 0.3569, 0.915], ["O", 0.0199, 0.5077, 0.9639], ["O", 0.905, 0.8379, 0.8254], ["O", 0.1436, 0.3153, 0.964], ["Lu", 0.5245, 0.8032, 0.8609], ["O", 0.0569, 0.1606, 0.8046], ["O", 0.8426, 0.6448, 0.8715], ["Si", 0.9944, 0.2604, 0.6678], ["O", 0.6632, 0.3291, 0.6472], ["O", 0.3601, 0.4454, 0.7269], ["Si", 0.1079, 0.7511, 0.7984], ["Lu", 0.3053, 0.0001, 0.6764], ["Si", 0.6145, 0.2851, 0.82], ["Lu", 0.8086, 0.8186, 0.9342], ["Lu", 0.8076, 0.9492, 0.8075], ["O", 0.6555, 0.1831, 0.913], ["O", 0.1795, 0.8278, 0.9648], ["Lu", 0.1349, 0.6286, 0.6801], ["O", 0.0395, 0.5062, 0.9048], ["O", 0.7595, 0.0174, 0.8507], ["Lu", 0.5137, 0.6048, 0.8087], ["O", 0.847, 0.188, 0.6452], ["O", 0.5232, 0.0254, 0.9622], ["O", 0.6528, 0.3157, 0.963], ["O", 0.3467, 0.6073, 0.6837], ["O", 0.0284, 0.5128, 0.6422], ["O", 0.5962, 0.6272, 0.8535], ["O", 0.5889, 0.9325, 0.6998], ["Si", 0.9311, 0.8124, 0.8587], ["O", 0.8436, 0.0615, 0.768], ["O", 0.5001, 0.5194, 0.6451], ["Si", 0.6666, 0.1797, 0.9485], ["Lu", 0.1536, 0.5048, 0.8069], ["O", 0.3082, 0.8364, 0.7043], ["Lu", 0.2486, 0.1379, 0.8059], ["Si", 0.8326, 0.6638, 0.6834], ["O", 0.0048, 0.9904, 0.6446], ["Lu", 0.5873, 0.7312, 0.6823], ["O", 0.7411, 0.45, 0.754], ["O", 0.442, 0.947, 0.8513], ["O", 0.9899, 0.3516, 0.7752], ["Si", 0.8154, 0.0095, 0.8834], ["O", 0.1791, 0.8175, 0.646], ["O", 0.0823, 0.6705, 0.8299], ["Lu", 0.6708, 0.1482, 0.68], ["O", 0.4975, 0.013, 0.6466], ["O", 0.5814, 0.1667, 0.7941], ["O", 0.9871, 0.3731, 0.6897], ["O", 0.3704, 0.2487, 0.7658], ["Lu", 0.4905, 0.3894, 0.9298], ["O", 0.6514, 0.6217, 0.9119], ["O", 0.1629, 0.5486, 0.7272], ["Lu", 0.5132, 0.3627, 0.6726], ["O", 0.8063, 0.1774, 0.963], ["O", 0.2283, 0.7159, 0.7836], ["O", 0.9744, 0.0009, 0.9641]]}, "structure_after_r2scan": {"lattice_angstrom": [[9.228, 5.328, 0.0], [-9.228, 5.328, 0.0], [0.0, 0.0, 45.002]], "sites_fractional": [["Si", 0.0017, 0.4981, 0.6078], ["Si", 0.1673, 0.8288, 0.61], ["Si", 1.0, 0.9949, 0.6089], ["Si", 0.1586, 0.3261, 0.6094], ["Si", 0.3319, 0.6654, 0.601], ["Si", 0.3336, 0.1675, 0.6098], ["Si", 0.5023, 0.5028, 0.6098], ["Si", 0.6683, 0.8333, 0.6092], ["Si", 0.4973, 0.0007, 0.6106], ["Si", 0.667, 0.3313, 0.6109], ["Si", 0.8345, 0.6631, 0.6105], ["Si", 0.8342, 0.167, 0.6081], ["C", 0.1667, 0.6663, 0.5933], ["C", 0.3316, 0.999, 0.5957], ["C", 0.166, 0.1647, 0.5954], ["C", 0.33, 0.4957, 0.5961], ["C", 0.4999, 0.8339, 0.5953], ["C", 0.5011, 0.3345, 0.5959], ["C", 0.6689, 0.6669, 0.5955], ["C", 0.8346, 0.9998, 0.5952], ["C", 0.6659, 0.1647, 0.5958], ["C", 0.8328, 0.4973, 0.5957], ["C", 0.0003, 0.8288, 0.5956], ["C", 0.999, 0.331, 0.5939], ["Si", 0.1663, 0.6671, 0.5518], ["Si", 0.3328, 0.0001, 0.5537], ["Si", 0.1662, 0.166, 0.5534], ["Si", 0.3323, 0.4982, 0.5526], ["Si", 0.5002, 0.8343, 0.5525], ["Si", 0.501, 0.3337, 0.5538], ["Si", 0.668, 0.6665, 0.5535], ["Si", 0.8339, 0.9999, 0.5533], ["Si", 0.6663, 0.1667, 0.5536], ["Si", 0.8323, 0.499, 0.5536], ["Si", 0.0001, 0.8324, 0.5536], ["Si", 0.9993, 0.3322, 0.5527], ["C", 0.1667, 0.5, 0.5391], ["C", 0.3333, 0.8333, 0.5391], ["C", 0.1667, 1.0, 0.5391], ["C", 0.3333, 0.3333, 0.5391], ["C", 0.5, 0.6667, 0.5391], ["C", 0.5, 0.1667, 0.5391], ["C", 0.6667, 0.5, 0.5391], ["C", 0.8333, 0.8333, 0.5391], ["C", 0.6667, 1.0, 0.5391], ["C", 0.8333, 0.3333, 0.5391], ["C", 0.0, 0.6667, 0.5391], ["C", 0.0, 0.1667, 0.5391], ["Si", 0.1667, 0.5, 0.4971], ["Si", 0.3333, 0.8333, 0.4971], ["Si", 0.1667, 1.0, 0.4971], ["Si", 0.3333, 0.3333, 0.4971], ["Si", 0.5, 0.6667, 0.4971], ["Si", 0.5, 0.1667, 0.4971], ["Si", 0.6667, 0.5, 0.4971], ["Si", 0.8333, 0.8333, 0.4971], ["Si", 0.6667, 1.0, 0.4971], ["Si", 0.8333, 0.3333, 0.4971], ["Si", 0.0, 0.6667, 0.4971], ["Si", 0.0, 0.1667, 0.4971], ["C", 0.1667, 0.6667, 0.483], ["C", 0.3333, 0.0, 0.483], ["C", 0.1667, 0.1667, 0.483], ["C", 0.3333, 0.5, 0.483], ["C", 0.5, 0.8333, 0.483], ["C", 0.5, 0.3333, 0.483], ["C", 0.6667, 0.6667, 0.483], ["C", 0.8333, 0.0, 0.483], ["C", 0.6667, 0.1667, 0.483], ["C", 0.8333, 0.5, 0.483], ["C", 0.0, 0.8333, 0.483], ["C", 0.0, 0.3333, 0.483], ["Si", 0.1667, 0.6667, 0.4411], ["Si", 0.3333, 0.0, 0.4411], ["Si", 0.1667, 0.1667, 0.4411], ["Si", 0.3333, 0.5, 0.4411], ["Si", 0.5, 0.8333, 0.4411], ["Si", 0.5, 0.3333, 0.4411], ["Si", 0.6667, 0.6667, 0.4411], ["Si", 0.8333, 0.0, 0.4411], ["Si", 0.6667, 0.1667, 0.4411], ["Si", 0.8333, 0.5, 0.4411], ["Si", 0.0, 0.8333, 0.4411], ["Si", 0.0, 0.3333, 0.4411], ["C", 1.0, 0.5, 0.4272], ["C", 0.1667, 0.8333, 0.4272], ["C", 0.0, 0.0, 0.4272], ["C", 0.1667, 0.3333, 0.4272], ["C", 0.3333, 0.6667, 0.4272], ["C", 0.3333, 0.1667, 0.4272], ["C", 0.5, 0.5, 0.4272], ["C", 0.6667, 0.8333, 0.4272], ["C", 0.5, 1.0, 0.4272], ["C", 0.6667, 0.3333, 0.4272], ["C", 0.8333, 0.6667, 0.4272], ["C", 0.8333, 0.1667, 0.4272], ["Si", 1.0, 0.5, 0.3852], ["Si", 0.1667, 0.8333, 0.3852], ["Si", 0.0, 0.0, 0.3852], ["Si", 0.1667, 0.3333, 0.3852], ["Si", 0.3333, 0.6667, 0.3852], ["Si", 0.3333, 0.1667, 0.3852], ["Si", 0.5, 0.5, 0.3852], ["Si", 0.6667, 0.8333, 0.3852], ["Si", 0.5, 1.0, 0.3852], ["Si", 0.6667, 0.3333, 0.3852], ["Si", 0.8333, 0.6667, 0.3852], ["Si", 0.8333, 0.1667, 0.3852], ["C", 0.1667, 0.6667, 0.3711], ["C", 0.3333, 0.0, 0.3711], ["C", 0.1667, 0.1667, 0.3711], ["C", 0.3333, 0.5, 0.3711], ["C", 0.5, 0.8333, 0.3711], ["C", 0.5, 0.3333, 0.3711], ["C", 0.6667, 0.6667, 0.3711], ["C", 0.8333, 0.0, 0.3711], ["C", 0.6667, 0.1667, 0.3711], ["C", 0.8333, 0.5, 0.3711], ["C", 0.0, 0.8333, 0.3711], ["C", 0.0, 0.3333, 0.3711], ["H", 0.1667, 0.6667, 0.3474], ["H", 0.3333, 0.0, 0.3474], ["H", 0.1667, 0.1667, 0.3474], ["H", 0.3333, 0.5, 0.3474], ["H", 0.5, 0.8333, 0.3474], ["H", 0.5, 0.3333, 0.3474], ["H", 0.6667, 0.6667, 0.3474], ["H", 0.8333, 0.0, 0.3474], ["H", 0.6667, 0.1667, 0.3474], ["H", 0.8333, 0.5, 0.3474], ["H", 0.0, 0.8333, 0.3474], ["H", 0.0, 0.3333, 0.3474], ["Si", 0.0048, 0.5018, 0.9993], ["Si", 0.17, 0.834, 0.9999], ["Si", 0.9956, 0.9999, 0.0003], ["Si", 0.1636, 0.3309, 0.0005], ["Si", 0.3318, 0.665, 0.0], ["Si", 0.3358, 0.1712, 0.9998], ["Si", 0.5006, 0.5023, 0.9995], ["Si", 0.6668, 0.8335, 0.9995], ["Si", 0.5004, 0.0018, 0.0013], ["Si", 0.665, 0.334, 0.0006], ["Si", 0.8377, 0.6697, 0.998], ["Si", 0.8316, 0.169, 0.0003], ["C", 0.1681, 0.6672, 0.0146], ["C", 0.3353, 0.0032, 0.0135], ["C", 0.1659, 0.1654, 0.0139], ["C", 0.3322, 0.4992, 0.0138], ["C", 0.4997, 0.8337, 0.0132], ["C", 0.5016, 0.336, 0.0141], ["C", 0.6699, 0.6689, 0.013], ["C", 0.8302, 0.0015, 0.0139], ["C", 0.6658, 0.1683, 0.0146], ["C", 0.8344, 0.5009, 0.0122], ["C", 0.0013, 0.8348, 0.0134], ["C", 0.9984, 0.3331, 0.0139], ["Si", 0.1669, 0.6664, 0.0559], ["Si", 0.3335, 0.0005, 0.0558], ["Si", 0.1665, 0.1661, 0.0558], ["Si", 0.3328, 0.4997, 0.0557], ["Si", 0.4998, 0.8331, 0.0558], ["Si", 0.5003, 0.3338, 0.0559], ["Si", 0.6678, 0.6672, 0.0553], ["Si", 0.8326, 0.0002, 0.0558], ["Si", 0.6665, 0.167, 0.0564], ["Si", 0.8335, 0.5004, 0.0552], ["Si", 1.0, 0.8333, 0.0555], ["Si", 0.9996, 0.3333, 0.0558], ["C", 0.1667, 0.5, 0.0698], ["C", 0.3333, 0.8333, 0.0698], ["C", 0.1667, 1.0, 0.0698], ["C", 0.3333, 0.3333, 0.0698], ["C", 0.5, 0.6667, 0.0698], ["C", 0.5, 0.1667, 0.0698], ["C", 0.6667, 0.5, 0.0698], ["C", 0.8333, 0.8333, 0.0698], ["C", 0.6667, 1.0, 0.0698], ["C", 0.8333, 0.3333, 0.0698], ["C", 0.0, 0.6667, 0.0698], ["C", 0.0, 0.1667, 0.0698], ["Si", 0.1667, 0.5, 0.1119], ["Si", 0.3333, 0.8333, 0.1119], ["Si", 0.1667, 1.0, 0.1119], ["Si", 0.3333, 0.3333, 0.1119], ["Si", 0.5, 0.6667, 0.1119], ["Si", 0.5, 0.1667, 0.1119], ["Si", 0.6667, 0.5, 0.1119], ["Si", 0.8333, 0.8333, 0.1119], ["Si", 0.6667, 1.0, 0.1119], ["Si", 0.8333, 0.3333, 0.1119], ["Si", 0.0, 0.6667, 0.1119], ["Si", 0.0, 0.1667, 0.1119], ["C", 0.1667, 0.6667, 0.1259], ["C", 0.3333, 0.0, 0.1259], ["C", 0.1667, 0.1667, 0.1259], ["C", 0.3333, 0.5, 0.1259], ["C", 0.5, 0.8333, 0.1259], ["C", 0.5, 0.3333, 0.1259], ["C", 0.6667, 0.6667, 0.1259], ["C", 0.8333, 0.0, 0.1259], ["C", 0.6667, 0.1667, 0.1259], ["C", 0.8333, 0.5, 0.1259], ["C", 0.0, 0.8333, 0.1259], ["C", 0.0, 0.3333, 0.1259], ["Si", 0.1667, 0.6667, 0.1679], ["Si", 0.3333, 0.0, 0.1679], ["Si", 0.1667, 0.1667, 0.1679], ["Si", 0.3333, 0.5, 0.1679], ["Si", 0.5, 0.8333, 0.1679], ["Si", 0.5, 0.3333, 0.1679], ["Si", 0.6667, 0.6667, 0.1679], ["Si", 0.8333, 0.0, 0.1679], ["Si", 0.6667, 0.1667, 0.1679], ["Si", 0.8333, 0.5, 0.1679], ["Si", 0.0, 0.8333, 0.1679], ["Si", 0.0, 0.3333, 0.1679], ["C", 1.0, 0.5, 0.1817], ["C", 0.1667, 0.8333, 0.1817], ["C", 0.0, 0.0, 0.1817], ["C", 0.1667, 0.3333, 0.1817], ["C", 0.3333, 0.6667, 0.1817], ["C", 0.3333, 0.1667, 0.1817], ["C", 0.5, 0.5, 0.1817], ["C", 0.6667, 0.8333, 0.1817], ["C", 0.5, 1.0, 0.1817], ["C", 0.6667, 0.3333, 0.1817], ["C", 0.8333, 0.6667, 0.1817], ["C", 0.8333, 0.1667, 0.1817], ["Si", 1.0, 0.5, 0.2238], ["Si", 0.1667, 0.8333, 0.2238], ["Si", 0.0, 0.0, 0.2238], ["Si", 0.1667, 0.3333, 0.2238], ["Si", 0.3333, 0.6667, 0.2238], ["Si", 0.3333, 0.1667, 0.2238], ["Si", 0.5, 0.5, 0.2238], ["Si", 0.6667, 0.8333, 0.2238], ["Si", 0.5, 1.0, 0.2238], ["Si", 0.6667, 0.3333, 0.2238], ["Si", 0.8333, 0.6667, 0.2238], ["Si", 0.8333, 0.1667, 0.2238], ["C", 0.1667, 0.6667, 0.2378], ["C", 0.3333, 0.0, 0.2378], ["C", 0.1667, 0.1667, 0.2378], ["C", 0.3333, 0.5, 0.2378], ["C", 0.5, 0.8333, 0.2378], ["C", 0.5, 0.3333, 0.2378], ["C", 0.6667, 0.6667, 0.2378], ["C", 0.8333, 0.0, 0.2378], ["C", 0.6667, 0.1667, 0.2378], ["C", 0.8333, 0.5, 0.2378], ["C", 0.0, 0.8333, 0.2378], ["C", 0.0, 0.3333, 0.2378], ["H", 0.1667, 0.6667, 0.2616], ["H", 0.3333, 0.0, 0.2616], ["H", 0.1667, 0.1667, 0.2616], ["H", 0.3333, 0.5, 0.2616], ["H", 0.5, 0.8333, 0.2616], ["H", 0.5, 0.3333, 0.2616], ["H", 0.6667, 0.6667, 0.2616], ["H", 0.8333, 0.0, 0.2616], ["H", 0.6667, 0.1667, 0.2616], ["H", 0.8333, 0.5, 0.2616], ["H", 0.0, 0.8333, 0.2616], ["H", 0.0, 0.3333, 0.2616], ["O", 0.6836, 0.2292, 0.8476], ["O", 0.3352, 0.5541, 0.8413], ["Lu", 0.4998, 0.0939, 0.8751], ["Si", 0.7656, 0.5293, 0.7839], ["Lu", 0.9233, 0.4032, 0.7349], ["O", 0.4267, 0.1855, 0.836], ["O", 0.4461, 0.695, 0.7327], ["Si", 0.4491, 0.8477, 0.7223], ["Si", 0.3099, 0.545, 0.7185], ["O", 0.6751, 0.9032, 0.9005], ["O", 0.8377, 0.6555, 0.6468], ["O", 0.3428, 0.1865, 0.9636], ["Lu", 0.1663, 0.1526, 0.9382], ["Lu", 0.8724, 0.3388, 0.8788], ["O", 0.9387, 0.6111, 0.6992], ["Si", 0.6999, 0.5722, 0.8813], ["O", 0.1252, 0.1974, 0.7507], ["Lu", 0.1963, 0.6449, 0.867], ["O", 0.5393, 0.7606, 0.8072], ["Lu", 0.0368, 0.6767, 0.9353], ["O", 0.5028, 0.5033, 0.9641], ["O", 0.6577, 0.4134, 0.8105], ["O", 0.906, 0.1614, 0.8847], ["O", 0.6625, 0.5579, 0.6937], ["O", 0.0667, 0.9212, 0.9206], ["Si", 0.0025, 0.1756, 0.7752], ["O", 0.6621, 0.8387, 0.6445], ["O", 0.2025, 0.8948, 0.7957], ["O", 0.375, 0.6732, 0.9008], ["O", 0.6511, 0.4043, 0.8884], ["O", 0.3441, 0.1044, 0.9047], ["Lu", 0.2188, 0.4883, 0.9311], ["O", 0.942, 0.6197, 0.7896], ["O", 0.8552, 0.6801, 0.961], ["O", 0.7393, 0.2125, 0.723], ["O", 0.0252, 0.4439, 0.8464], ["Lu", 0.4984, 0.8275, 0.9345], ["O", 0.8921, 0.8994, 0.8796], ["O", 0.4898, 0.1668, 0.6994], ["Lu", 0.5562, 0.1849, 0.7475], ["O", 0.1323, 0.9988, 0.6955], ["O", 0.4675, 0.9419, 0.7519], ["O", 0.2158, 0.8109, 0.9008], ["O", 0.3397, 0.1738, 0.646], ["O", 0.1463, 0.9662, 0.8648], ["O", 0.958, 0.1113, 0.6878], ["Lu", 0.4243, 0.8784, 0.7998], ["O", 0.1344, 0.3071, 0.6459], ["Si", 0.9899, 0.9797, 0.6807], ["Si", 0.297, 0.3128, 0.7551], ["O", 0.7053, 0.6421, 0.7848], ["O", 0.6651, 0.8335, 0.9625], ["Si", 0.1987, 0.9519, 0.8987], ["O", 0.3391, 0.6652, 0.9632], ["O", 0.3223, 0.4274, 0.782], ["O", 0.8516, 0.8196, 0.6905], ["O", 0.2985, 0.3511, 0.9149], ["O", 0.0221, 0.5101, 0.9633], ["O", 0.9556, 0.8764, 0.8247], ["O", 0.1499, 0.3184, 0.9644], ["Lu", 0.5233, 0.7514, 0.8617], ["O", 0.0873, 0.1885, 0.8075], ["O", 0.8798, 0.6679, 0.8781], ["Si", 0.9944, 0.253, 0.6676], ["O", 0.66, 0.3223, 0.6474], ["O", 0.3453, 0.4118, 0.7242], ["Si", 0.0946, 0.7269, 0.8064], ["Lu", 0.3033, 0.9889, 0.6763], ["Si", 0.589, 0.2431, 0.8208], ["Lu", 0.8236, 0.829, 0.9317], ["Lu", 0.7726, 0.8658, 0.8027], ["O", 0.6485, 0.1569, 0.9139], ["O", 0.1821, 0.8296, 0.9644], ["Lu", 0.1307, 0.6178, 0.6805], ["O", 0.0559, 0.5117, 0.9046], ["O", 0.7307, 0.9508, 0.8442], ["Lu", 0.4993, 0.5423, 0.8116], ["O", 0.8463, 0.1826, 0.6453], ["O", 0.5236, 0.0173, 0.9631], ["O", 0.6526, 0.3088, 0.9625], ["O", 0.3336, 0.5843, 0.6831], ["O", 0.0281, 0.5068, 0.6423], ["O", 0.6293, 0.6124, 0.853], ["O", 0.585, 0.9139, 0.6993], ["Si", 0.9758, 0.8222, 0.8574], ["O", 0.8571, 0.0254, 0.7716], ["O", 0.5003, 0.512, 0.6457], ["Si", 0.6649, 0.1701, 0.9493], ["Lu", 0.1474, 0.4348, 0.8114], ["O", 0.3062, 0.8217, 0.7039], ["Lu", 0.2047, 0.0736, 0.8164], ["Si", 0.8312, 0.6556, 0.6834], ["O", 0.0002, 0.9834, 0.6445], ["Lu", 0.578, 0.7094, 0.6806], ["O", 0.7418, 0.4245, 0.7562], ["O", 0.4207, 0.8853, 0.8512], ["O", 0.9845, 0.3196, 0.7743], ["Si", 0.8109, 0.9945, 0.876], ["O", 0.1753, 0.8105, 0.6459], ["O", 0.064, 0.7287, 0.842], ["Lu", 0.6665, 0.1302, 0.6799], ["O", 0.4936, 0.0045, 0.6465], ["O", 0.5638, 0.128, 0.795], ["O", 0.9898, 0.3657, 0.69], ["O", 0.383, 0.2297, 0.7638], ["Lu", 0.5026, 0.3814, 0.9287], ["O", 0.6543, 0.6227, 0.9117], ["O", 0.1623, 0.5339, 0.7293], ["Lu", 0.5081, 0.3493, 0.6736], ["O", 0.8078, 0.174, 0.9633], ["O", 0.2056, 0.6642, 0.8032], ["O", 0.9776, 0.0026, 0.9643]]}, "definitions": "The barrier for holes is the channel's valence edge less the insulator's, and that for electrons is the insulator's conduction edge less the channel's. By our own rule, the glass's valence edge passes over one filled level for every 20 anions, which in oxides usually puts it 0.2 to 0.7 eV under the highest, and with nitrogen can put it further. Its conduction edge passes over up to as many empty levels that are spread over fewer than ten atoms.", "run_times": ["r²SCAN and HSE06 on the channel's crystal (8 atoms): 8 s on 16 vCPUs (Intel Xeon).", "melt, quench and vibrations of the glass with PET-MAD, 6 runs (108 atoms): 1,813 to 1,977 s each on 4 vCPUs (AMD EPYC, Intel Xeon).", "r²SCAN relaxation of the glass in the DFT code, 6 runs (108 atoms): 291 to 791 s each on 16 vCPUs (AMD EPYC).", "levels of the glass in the DFT code, once with HSE06 and twice with dielectric-dependent PBE0, 6 runs (108 atoms): 370 to 721 s each on 16 vCPUs (AMD EPYC, Intel Xeon).", "melt and quench of the insulator on the channel with PET-MAD, 10 runs (280 atoms): 692 to 1,632 s each on 16 vCPUs (AMD EPYC, Intel Xeon).", "r²SCAN relaxation of the stack in the DFT code, 10 runs (376 atoms): 277 to 539 s each on 16 vCPUs (AMD EPYC, Intel Xeon)."]}